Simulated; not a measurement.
{"formula": "CaNiBi2", "space_group": "P4/nmm", "property": "optical response and colour of a metal", "method": {"name": "r²SCAN+rVV10", "program": "dft", "known_error": "In our tests on 21 metals, its reflectance near 633 nm missed the measured one by 4 percentage points in the median, but by 19 to 28 in copper, TiN and AuAl₂, and in an earlier test by 38 in VN."}, "notes": ["The spectrum is that of independent particles, without local fields or spin–orbit coupling. The free electrons' damping isn't calculated, but taken as 0.1 eV. The transitions between bands are smeared by 0.1 eV, and their lifetimes, which would smooth peaks and dips, are left out.", "A reflectance is a flat surface's at normal incidence, and the colour is that of its mirror reflection in daylight. They and ε are means over polarisations. The film is free-standing and has that mean ε, and the sunlight is AM1.5G. The sphere is far smaller than the wavelength, and a value for a range is a mean over photon energy.", "The lowest plasmon is taken as the first energy at which ε₁ rises through zero with an ε₂ under 2, or under 5 if that zero is sharp. The strongest peak of energy loss can lie far higher. Over 8 eV ε₁ often grazes zero, so the plasmon can be many eV wide, and another zero could have counted. Its energy hasn't been tested against measurement."], "structure": {"origin_choice": 2, "cell": {"a": 4.514, "c": 9.708}, "sites": [["Ca", "2c", 0.25, 0.25, 0.2369], ["Ni", "2a", 0.75, 0.25, 0], ["Bi", "2b", 0.75, 0.25, 0.5], ["Bi", "2c", 0.25, 0.25, 0.8635]], "relaxed_in": "r²SCAN+rVV10", "starting_structure": "a calculated one from the Alexandria database"}, "values": {"unscreened_plasma_energy_of_free_electrons_eV": 5.32, "least_unscreened_plasma_energy_over_polarisations_eV": 1.93, "polarisation_of_plasmon_and_onset": "across c", "lowest_plasmon_eV": 14.02, "interband_onset_eV": null, "reflectance_percent": {"450 nm": 47, "550 nm": 54, "633 nm": 63, "650 nm": 64}, "permittivity_at_633_nm": {"ε1": -7.8, "ε2": 8.6}, "interband_ε2": {"0.5 eV": 67, "0.75 eV": 45, "1 eV": 21, "1.25 eV": 17, "1.5 eV": 13, "2 eV": 8.1, "3 eV": 5.4, "5 eV": 8.5}, "plasmonic_quality_−ε1/ε2_at_633_nm": 0.91, "colour_CIELAB": {"L*": 79, "a*": 6, "b*": 8, "C*": 10}, "sunlight_absorbed_by_an_opaque_piece_percent": 34, "daylight_through_a_10_nm_film_percent": 45, "width_of_hyperbolic_range_eV": 0.0, "absorption_of_a_small_sphere_in_water_um2_per_um3": {"400 to 700 nm": 26, "700 to 1350 nm": 5.7}, "mean_interband_ε2_from_800_to_2500_nm": 29}, "ground_state": {"method": "r²SCAN+rVV10", "program": "dft", "energy_above_hull_meV_per_atom": 60, "magnetic_order": "none"}, "notes_on_the_results": {"notes": ["The free electrons' plasma energy is 5.32 eV (6.4 across c and 1.9 along c). The plasmon is given for light polarised across c, where the crystal conducts best. That polarisation's ε₁ first rises through zero at 4.01 eV, but with an ε₂ of 6.1 that is too damped to count as a plasmon. The lowest zero that is sharp, or has little loss, is the plasmon at 14.02 eV.", "Up to 8 eV, the mean ε₂ of the transitions between bands has a local peak of 8.5 at 5.0 eV. For light polarised across c, the ε₂ of the transitions between bands is already over 1 at 0.3 eV, the lowest energy that is looked at, so no onset is given. A clear window, in which it stays under 1 just above the plasmon, is looked for only where the plasmon lies under 5 eV.", "At 633 nm, by axis, ε is −13 + 8.1i across c and 2.3 + 9.5i along c. Depending on the polarisation, it reflects 77% across c and 37% along c, a contrast of 39 points by the unrounded values.", "The absorption of a small sphere of it in water has no strong, clear peak between 0.5 and 5 eV, but rises to 55 μm² per μm³ by 5 eV. The sphere's plasmon needs ε₁ near −3.5 and a small ε₂.", "From 1.71 eV to 4.00 eV, ε₁ is negative for one polarisation and positive for another, and that is the widest of several such stretches. But to count as hyperbolic it has to be larger in size than ε₂ in both, and no such range is 0.05 eV wide. Within that stretch it comes nearest at 2.70 eV, where ε is −6.4 + 6.9i across c and 3.8 + 4.0i along c."]}, "run_times": {"this_property": ["r²SCAN+rVV10 single point with independent-particle optics (8 atoms, 294 k-points, 147-point k-mesh for the optics, 136 bands, k·p interpolation between the k-points): 72 s on 4 vCPUs (AMD EPYC)."]}}